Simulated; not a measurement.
{"material": "amorphous SiO₂/largely crystalline HfO₂ with an oxide layer of 75% La and 25% B", "family": "dipole layers between amorphous silica and largely crystalline hafnia", "design": {"dopant": "B", "codopant": "La", "share": 75}, "added_cations_1e14_per_cm2": {"B": 1.81, "La": 5.44}, "method": "Learned potentials made this structure. NEP89 quenched the two films, and PET-MAD relaxed them, and then, with every mass set to 25 u, melted the middle of the stack at 5000 K, held it at 3200 K for 4.5 ps, cooled it to 1400 K in 9 ps and then to 100 K, and relaxed it. r²SCAN at 500 eV (PAW, Γ point, dipole correction) then relaxed it for up to 12 steps, towards 0.12 eV/Å. Atoms tagged 0 stayed where the potentials put them, and those tagged 2 moved as one body. The undoped stacks' and crystalline oxides' values were calculated beforehand in the DFT code, with the same PAW files. A threshold shift is the vacuum step of a blank, which is the same stack with a layer of HfO₂, less this stack's.", "check_against_measurements": "This method missed its check: for six elements, differences between mean shifts were 0.32 V off, where 0.25 was allowed and predicting no change gives 0.44. That supports a large change's direction, and not its size. The other quantities are unchecked.", "limits": "There is no silicon channel, gate metal or fixed charge, and the layer was put at the interface by hand. The potentials have no explicit long-range electrostatics. PET-MAD's energies favour large dipoles more than r²SCAN's do, so it probably exaggerates differences between layers. The slab's free faces can set its gap. The melt's height is fixed by an assumed volume for each oxide, which the added thickness mostly repeats.", "note": "This is one small glass. Its step scatters from glass to glass by 0.6 to 1.2 V, depending on the layer, so only the mean of many is a prediction. A state's shares are as the DFT code divides it among the atoms, and another division would give other shares.", "zero_of_the_shifts": "The blank only adds HfO₂ to HfO₂, which should shift nothing, yet its vacuum step lies 0.26 ± 0.05 V from that of the stack with no layer, for an unknown cause. So the zero of these shifts is unsure by about that much, and those from the blank were mostly more negative than the measured ones.", "threshold_shift_of_all_cells_V": {"mean": -0.609, "standard_error": 0.068, "cells": 127, "mean_from_the_stack_with_no_layer": -0.345}, "r2SCAN": {"vacuum_step_hafnia_less_silica_eV": -0.785, "slab_gap_eV": 4.109, "highest_filled_state_shares": {"O": 0.94, "Si": 0.0, "Hf": 0.03, "La": 0.02, "B": 0.0}, "lowest_empty_state_shares": {"O": 0.49, "Si": 0.06, "Hf": 0.06, "La": 0.39, "B": 0.0}, "threshold_shift_V": -0.598, "largest_force_left_eV_per_angstrom": 0.89, "dopants": {"B": {"effective_coordination_number": 2.89, "oxygen_bond_angstrom": 1.376, "share_of_its_oxygens_on_Si": 0.33, "share_of_its_oxygens_on_Hf": 0.5}, "La": {"effective_coordination_number": 5.1, "oxygen_bond_angstrom": 2.416, "share_of_its_oxygens_on_Si": 0.46, "share_of_its_oxygens_on_Hf": 0.5}}, "Si_O_Si_bridges": 43, "oxygens_on_one_Si": 10, "O_O_bonds": 0}, "structure_from_the_learned_potentials": {"cell_angstrom": [10.5, 10.5, 29.0], "elements": "O O O O O O O O Si O Si O O O Si O Si O O Si O Si O O Si Si Si O O O Si O O O Si O Si O O O Si O O O O O O O O Si Si Si Si O Si O O O O Si O O Si O Si O Si O O O Si Si Hf O O Hf Hf O O O O Hf O O O O O Hf O Hf O O O O Hf O O Hf O Hf O Hf O O O O O O Hf O O O O Hf Hf Hf O Hf O O Hf O O O Hf O Hf O O O Hf Hf O O Hf O Hf O O O Hf O Hf O O O O O La La O La O La O O B O La O O B La O", "tags": "00101010110110110010100000011110010101010110100010100010111100111010101121212222121221211112112121121212221122221211212211212212212211211112121111111111111111111111", "positions_angstrom": [[5.346, 7.885, 5.408], [6.791, 5.822, 5.808], [7.41, 9.892, 10.52], [0.037, 2.566, 6.624], [6.248, 9.772, 17.96], [3.437, 4.273, 8.042], [9.12, 7.954, 13.197], [1.665, 0.792, 5.655], [4.078, 9.169, 11.385], [6.559, 1.652, 9.878], [1.586, 2.216, 6.418], [7.302, 5.176, 9.874], [0.376, 9.612, 10.051], [2.336, 8.826, 7.154], [7.725, 0.642, 9.458], [2.003, 3.516, 10.063], [7.77, 0.373, 6.256], [4.191, 5.452, 5.784], [6.464, 4.754, 12.439], [1.474, 7.513, 7.63], [7.747, 9.044, 15.72], [8.383, 5.905, 6.078], [7.542, 0.557, 7.852], [5.347, 9.317, 7.604], [9.937, 8.491, 5.868], [5.214, 8.133, 8.718], [2.143, 9.734, 5.793], [0.417, 3.727, 12.084], [4.584, 8.464, 12.716], [4.325, 8.366, 9.987], [10.314, 0.425, 10.859], [5.153, 6.782, 7.803], [8.458, 3.424, 7.943], [2.816, 2.616, 12.593], [2.932, 2.97, 8.857], [4.569, 0.206, 11.232], [5.375, 6.476, 6.206], [8.324, 3.093, 11.587], [8.534, 5.994, 7.703], [2.459, 8.963, 11.435], [9.028, 3.075, 6.445], [8.881, 5.524, 11.997], [9.788, 4.545, 9.801], [8.937, 9.77, 5.957], [0.562, 7.516, 11.817], [9.098, 7.178, 5.331], [3.725, 9.862, 5.352], [1.899, 6.135, 6.85], [9.235, 1.071, 9.813], [8.52, 4.809, 8.813], [7.341, 5.675, 11.427], [2.922, 4.879, 6.612], [5.168, 9.394, 5.975], [10.449, 7.977, 7.322], [7.526, 8.286, 10.517], [0.84, 8.941, 5.088], [6.809, 7.221, 11.62], [1.085, 1.381, 11.036], [9.722, 0.086, 12.303], [1.669, 2.812, 11.512], [6.382, 10.398, 5.542], [2.355, 1.893, 7.804], [1.228, 8.352, 10.536], [4.157, 2.291, 9.687], [6.328, 9.665, 16.29], [8.192, 1.866, 5.748], [5.191, 1.629, 10.709], [2.261, 3.598, 5.82], [1.627, 7.422, 9.264], [8.988, 4.465, 5.593], [9.557, 4.162, 11.373], [7.031, 3.17, 12.607], [3.774, 2.48, 23.486], [2.169, 4.103, 15.65], [2.485, 4.234, 23.856], [1.883, 10.041, 16.153], [1.109, 4.232, 22.386], [10.487, 9.483, 22.09], [7.766, 5.976, 21.896], [7.761, 9.478, 21.895], [5.185, 8.716, 15.678], [3.771, 9.48, 23.487], [6.475, 7.5, 20.269], [5.24, 5.982, 22.089], [4.925, 7.731, 23.908], [6.517, 2.487, 18.068], [2.513, 9.481, 21.904], [5.113, 5.965, 19.523], [5.309, 5.62, 17.628], [10.302, 3.926, 18.706], [6.532, 4.5, 20.2], [7.731, 7.729, 23.848], [3.907, 2.951, 18.073], [8.324, 4.87, 18.08], [1.108, 7.734, 22.388], [9.211, 10.036, 19.194], [2.48, 0.731, 23.858], [2.705, 9.381, 19.82], [1.313, 7.882, 20.334], [3.777, 5.98, 23.484], [10.413, 6.007, 19.112], [6.36, 4.232, 22.381], [3.649, 7.477, 19.449], [10.172, 7.733, 23.912], [4.927, 4.231, 23.909], [2.483, 7.734, 23.86], [2.144, 5.415, 17.592], [1.279, 4.146, 20.235], [9.02, 9.48, 23.479], [2.517, 5.984, 21.903], [10.489, 2.483, 22.09], [5.236, 9.483, 22.091], [2.515, 10.06, 14.239], [9.021, 2.482, 23.48], [4.932, 1.267, 17.761], [0.151, 0.649, 18.524], [4.923, 0.732, 23.911], [2.768, 2.657, 19.658], [7.73, 0.734, 23.844], [10.17, 0.732, 23.908], [3.965, 4.852, 16.312], [6.793, 0.772, 20.241], [7.732, 4.234, 23.857], [8.327, 7.621, 18.647], [6.353, 0.733, 22.379], [7.763, 2.49, 21.896], [7.456, 9.339, 19.576], [10.492, 5.984, 22.095], [10.174, 4.23, 23.91], [1.34, 0.632, 20.241], [1.106, 0.732, 22.386], [9.021, 5.98, 23.482], [9.092, 4.046, 20.334], [0.802, 8.355, 15.451], [6.355, 7.732, 22.378], [3.842, 0.635, 19.413], [1.973, 6.081, 19.672], [0.053, 4.602, 16.704], [1.661, 9.578, 18.138], [2.515, 2.479, 21.904], [8.375, 5.926, 19.824], [5.237, 2.483, 22.091], [7.599, 2.642, 19.738], [9.196, 2.163, 18.553], [0.198, 0.51, 16.398], [9.054, 7.834, 10.74], [7.698, 5.923, 15.487], [7.467, 2.726, 14.051], [7.316, 3.689, 16.17], [2.473, 7.783, 13.813], [5.681, 2.318, 12.13], [9.344, 6.854, 16.75], [3.637, 4.721, 19.908], [6.2, 7.188, 14.327], [4.021, 6.272, 14.904], [6.78, 7.92, 9.169], [1.416, 4.667, 16.601], [3.415, 0.815, 16.457], [9.502, 9.938, 14.396], [1.246, 2.46, 18.362], [5.036, 3.454, 15.464], [9.663, 7.697, 12.004], [4.067, 1.593, 14.251], [6.031, 0.732, 15.922]]}, "structure_after_r2SCAN": {"cell_angstrom": [10.5, 10.5, 29.0], "elements": "O O O O O O O O Si O Si O O O Si O Si O O Si O Si O O Si Si Si O O O Si O O O Si O Si O O O Si O O O O O O O O Si Si Si Si O Si O O O O Si O O Si O Si O Si O O O Si Si Hf O O Hf Hf O O O O Hf O O O O O Hf O Hf O O O O Hf O O Hf O Hf O Hf O O O O O O Hf O O O O Hf Hf Hf O Hf O O Hf O O O Hf O Hf O O O Hf Hf O O Hf O Hf O O O Hf O Hf O O O O O La La O La O La O O B O La O O B La O", "tags": "00101010110110110010100000011110010101010110100010100010111100111010101121212222121221211112112121121212221122221211212211212212212211211112121111111111111111111111", "positions_angstrom": [[5.346, 7.885, 5.408], [6.791, 5.822, 5.808], [7.375, 9.938, 10.556], [0.037, 2.566, 6.624], [5.661, 10.111, 17.724], [3.437, 4.273, 8.042], [9.009, 8.384, 13.195], [1.665, 0.792, 5.655], [3.968, 9.206, 11.273], [6.543, 1.686, 9.801], [1.586, 2.216, 6.418], [7.329, 5.184, 9.91], [0.248, 9.644, 9.952], [2.336, 8.826, 7.154], [7.713, 0.659, 9.447], [1.988, 3.617, 9.991], [7.77, 0.373, 6.256], [4.191, 5.452, 5.784], [6.544, 4.645, 12.479], [1.474, 7.513, 7.63], [7.271, 9.308, 15.539], [8.383, 5.905, 6.078], [7.542, 0.557, 7.852], [5.347, 9.317, 7.604], [9.937, 8.491, 5.868], [5.214, 8.133, 8.718], [2.143, 9.734, 5.793], [0.41, 3.679, 12.04], [4.435, 8.555, 12.629], [4.26, 8.313, 9.942], [10.34, 0.528, 10.727], [5.153, 6.782, 7.803], [8.458, 3.424, 7.943], [2.849, 2.668, 12.424], [2.932, 2.97, 8.857], [4.536, 0.21, 11.106], [5.375, 6.476, 6.206], [8.363, 3.08, 11.481], [8.534, 5.994, 7.703], [2.355, 9.11, 11.284], [9.028, 3.075, 6.445], [8.91, 5.512, 12.028], [9.814, 4.591, 9.774], [8.937, 9.77, 5.957], [0.464, 7.708, 11.854], [9.098, 7.178, 5.331], [3.725, 9.862, 5.352], [1.899, 6.135, 6.85], [9.214, 1.141, 9.725], [8.52, 4.809, 8.813], [7.365, 5.662, 11.486], [2.922, 4.879, 6.612], [5.168, 9.394, 5.975], [10.449, 7.977, 7.322], [7.456, 8.311, 10.584], [0.84, 8.941, 5.088], [6.759, 7.188, 11.661], [1.167, 1.418, 10.789], [9.776, 0.369, 12.206], [1.67, 2.844, 11.397], [6.382, 10.398, 5.542], [2.355, 1.893, 7.804], [1.119, 8.414, 10.488], [4.155, 2.334, 9.678], [5.858, 9.954, 16.086], [8.192, 1.866, 5.748], [5.188, 1.622, 10.646], [2.261, 3.598, 5.82], [1.551, 7.422, 9.271], [8.988, 4.465, 5.593], [9.578, 4.186, 11.336], [7.094, 3.066, 12.51], [3.231, 2.991, 23.099], [1.731, 4.497, 15.338], [1.942, 4.744, 23.469], [1.397, 10.431, 15.794], [0.565, 4.743, 22.0], [9.943, 9.994, 21.703], [7.223, 6.487, 21.509], [7.217, 9.988, 21.508], [4.695, 9.116, 15.386], [3.227, 9.991, 23.1], [5.94, 7.992, 19.892], [4.696, 6.492, 21.702], [4.381, 8.242, 23.52], [6.044, 2.998, 17.707], [1.969, 9.992, 21.517], [4.607, 6.483, 19.114], [4.828, 6.065, 17.246], [9.856, 4.446, 18.329], [6.034, 4.996, 19.818], [7.187, 8.24, 23.461], [3.457, 3.406, 17.67], [7.853, 5.336, 17.752], [0.564, 8.244, 22.001], [8.651, 10.626, 18.748], [1.936, 1.242, 23.471], [2.178, 9.901, 19.463], [0.795, 8.401, 19.945], [3.233, 6.491, 23.097], [9.934, 6.515, 18.724], [5.816, 4.743, 21.994], [3.128, 7.973, 19.052], [9.628, 8.244, 23.524], [4.383, 4.742, 23.522], [1.939, 8.244, 23.473], [1.624, 5.782, 17.312], [0.793, 4.657, 19.871], [8.476, 9.991, 23.092], [1.973, 6.495, 21.516], [9.945, 2.994, 21.703], [4.692, 9.994, 21.704], [2.231, 10.345, 13.986], [8.478, 2.993, 23.093], [4.526, 1.675, 17.521], [-0.338, 1.164, 18.132], [4.379, 1.243, 23.524], [2.299, 3.191, 19.296], [7.186, 1.244, 23.457], [9.626, 1.243, 23.521], [3.594, 4.938, 16.054], [6.24, 1.295, 19.828], [7.189, 4.745, 23.47], [7.891, 8.136, 18.351], [5.809, 1.244, 21.992], [7.22, 3.001, 21.509], [6.98, 9.814, 19.268], [9.948, 6.495, 21.708], [9.63, 4.741, 23.523], [0.768, 1.101, 19.881], [0.562, 1.243, 21.999], [8.477, 6.491, 23.095], [8.634, 4.54, 19.979], [0.713, 8.551, 15.475], [5.812, 8.243, 21.991], [3.331, 1.194, 19.136], [1.478, 6.592, 19.292], [-0.422, 5.041, 16.304], [1.157, 10.167, 17.8], [1.971, 2.99, 21.517], [7.888, 6.415, 19.452], [4.693, 2.994, 21.704], [7.13, 3.173, 19.359], [8.709, 2.721, 18.086], [-0.359, 0.891, 15.954], [8.981, 7.891, 10.796], [7.445, 6.162, 15.169], [7.61, 2.424, 13.89], [7.116, 4.01, 15.88], [2.172, 8.0, 13.78], [5.726, 2.243, 12.075], [9.0, 7.354, 16.376], [3.162, 5.196, 19.533], [5.764, 7.351, 14.261], [3.654, 6.441, 14.669], [6.758, 7.943, 9.211], [0.959, 5.082, 16.263], [3.062, 1.109, 16.222], [8.669, 10.807, 14.128], [0.788, 2.944, 17.997], [4.818, 3.696, 15.168], [9.572, 7.995, 12.071], [3.937, 1.496, 14.036], [5.751, 1.04, 15.711]]}, "run_times": ["melt and quench of 2 cells with the learned potential PET-MAD, 64 runs (164 atoms): 2,073 to 5,187 s each on 4 vCPUs (AMD EPYC, Intel Xeon).", "r²SCAN relaxation, 127 runs (164 atoms): 141 to 1,256 s each on 16 vCPUs (AMD EPYC, Intel Xeon).", "HSE06 single point, 4 runs (164 atoms): 614 to 1,033 s each on 16 vCPUs (Intel Xeon)."]}